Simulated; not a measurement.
{"formula": "BiTiRuO6", "space_group": "P312", "property": "effective masses", "method": {"name": "r²SCAN without spin–orbit coupling or phonons, as the bare bands' conductivity masses, averaged over each edge's carriers at 300 K", "program": "The DFT code and BoltzTraP2 26.3.1", "known_error": "We have no test on magnets, whose masses depend strongly on the functional."}, "notes": ["A carrier's mass is the harmonic mean over directions.", "The distance to the next band is the least at one k-point, among the states within 0.1 eV of the edge.", "The masses are averaged over magnetic domains.", "Spin–orbit coupling on its heavy atoms can change the masses markedly.", "The moments are held in their order, which a real crystal may have lost at 300 K. Another order, even of nearly the same energy, can halve or double a heavy mass.", "The remaining notes are on the crystal's structure and ground state.", "The ground state's two gaps alone don't show whether spin–orbit coupling has inverted the bands.", "With spin–orbit coupling a gap in r²SCAN is usually too narrow, unless the bands are inverted, so it needn't be nearer the real one than the gap without.", "The magnetic orders were compared without spin–orbit coupling, which is strong on Ru, and can change which is lowest.", "r²SCAN can choose the wrong magnetic order, or give one to a crystal that really has none."], "caution": "Some of these results are doubtful; see the notes after them.", "structure": {"cell": {"a": 5.147, "c": 4.957}, "sites": [["Bi", "1a", 0, 0, 0], ["Ti", "1d", "1/3", "2/3", 0.5], ["Ru", "1f", "2/3", "1/3", 0.5], ["O", "6l", 0.3692, 0.0012, 0.2837]], "relaxed_in": "r²SCAN", "starting_structure": "a calculated one, made by putting other elements into a structure from the Materials Project or the Crystallography Open Database and relaxing it with the learned potential PET-OMat"}, "values": {"electron_mass_mₑ": 2.8, "electron_masses_by_direction_mₑ": {"in the ab plane": 2.8, "along c": 2.7}, "electron_density_of_states_mass_mₑ": 3.6, "effective_density_of_conduction_states_at_300_K_per_cm3": 1.7e+20, "distance_to_the_next_conduction_band_of_its_spin_eV": 0.12, "hole_mass_mₑ": 0.63, "hole_masses_by_direction_mₑ": {"in the ab plane": 0.63, "along c": 0.61}, "hole_density_of_states_mass_mₑ": 0.6, "effective_density_of_valence_states_at_300_K_per_cm3": 1.2e+19, "distance_to_the_next_valence_band_of_its_spin_eV": 0.49}, "ground_state": {"method": "r²SCAN", "program": "dft", "energy_above_hull_meV_per_atom": 0, "magnetic_order": "antiferromagnetic"}, "notes_on_the_results": {"notes": ["The gap of these bands, 0.73 eV, is well under HSE06's, 1.43, so their edges may be other states than the real ones, or have other shapes.", "The magnetic cell is twice as large as the crystal's primitive cell. That folds the bands, so the next band can be the same one, brought from another wavevector.", "The remaining notes are on the crystal's structure and ground state.", "Without a U, the gap in r²SCAN of a compound with moments on an open d shell can be several times too narrow."]}, "run_times": {"this_property": ["r²SCAN single point with band energies, 5 runs (18 atoms, 180 k-points, spin-polarised): from 27 s (bands at 78 k-points) to 69 s (bands at 320 k-points) on 16 vCPUs (AMD EPYC), summing to 4.3 min.", "BoltzTraP2, band interpolation and Boltzmann transport (18 atoms, 8 bands, 511 irreducible k-points): 8 s on 4 vCPUs (AMD EPYC).", "Together these used 69 vCPU-minutes."]}}